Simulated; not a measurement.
{"formula": "Ag2VO2(AsO4)", "space_group": "P-1", "property": "point defect", "of": {"defect": "Ni on V's site"}, "method": {"name": "DD-RSH-CAM supercell at one k-point, with the atoms held where r²SCAN left them after a search in PBEsol, and corrected for its size", "program": "VASP 6.6.1, with our DFT code for the band gap and the permittivities, and pydefect 0.10.1 for the correction", "known_error": "Only four levels of V to Ni in semiconductors were checked, which were 0.5 eV from measured ones on average and up to 1.2."}, "notes": ["Charges from +1 to −3 were calculated, in a supercell of 100 atoms whose images lie 9.8 Å apart. There, at one mean-value k-point, away from Γ, VASP relaxed 26 defect structures with PBEsol, and then, with r²SCAN, the best at each charge that the defect held. A relaxation stops, often at its first step in the second functional, once it is predicted to gain under 4 meV more in the first or 8 meV in the second, and that gain is counted. One that runs out of steps may have up to 50 meV left. The size correction (after Kumagai and Oba) uses a static permittivity of 9 to 27 by axis.", "VASP then ran DD-RSH-CAM on five of the defect's structures and on the perfect cell, with the atoms held. Those are the states that were stable in r²SCAN or might become so, with any other spin that lay lowest in PBEsol but that neither of the two could hold, and the hybrid hasn't tested any other charge. The valence-band top is the perfect cell's highest level, moved by r²SCAN's step from its k-point to the true top, and the gap of 4.2 eV is DD-RSH-CAM's by our DFT code. DD-RSH-CAM's share of exact exchange falls from 100% at short range to 21% at long range, which is the inverse of the crystal's electronic permittivity, and is half way between at 0.3 Å. Where a band edge is made of d levels whose shell isn't full, DD-RSH-CAM's gap can be far too wide: by 1 to 3 eV in the monoxides from MnO to NiO (Liu et al., 2020, J. Phys.: Condens. Matter 32, 015502). In our tests it is 0.7 eV too wide in TiO₂, whose shell is empty, and in LiCoO₂, whose cobalt has no moment, it is 6.5 eV where HSE06 gives 4.2.", "Where Ni has a partly filled d or f shell, its levels are less sure, since its structures and spins come from semilocal functionals, and a hybrid too can misplace such a shell.", "Only the nearest neighbours are listed, so longer bonds may be left out.", "The remaining notes are on the crystal's structure and ground state.", "r²SCAN puts Cu's and Ag's filled d levels too high, so such a compound's gap is typically 0.8 to 1.5 eV too narrow, and can close."], "caution": "Some of these results are doubtful; see the notes after them.", "values": {"host_band_gap_eV": 4.23, "stable_charges": [1, -1, -3], "transition_levels": [{"charges": "+1/-1", "above_valence_band_eV": 1.09, "below_conduction_band_eV": 3.14}, {"charges": "-1/-3", "above_valence_band_eV": 2.33, "below_conduction_band_eV": 1.9}]}, "structure": {"cell": {"a": 6.424, "b": 6.376, "c": 7.098, "alpha": 92.69, "beta": 115.85, "gamma": 89.47}, "sites": [["Ag", "2i", 0.1098, 0.3851, 0.2106], ["Ag", "2i", 0.3136, 0.5956, 0.6514], ["V", "2i", 0.1196, 0.08, 0.7296], ["As", "2i", 0.3461, 0.8504, 0.1906], ["O", "2i", 0.0022, 0.7952, 0.4999], ["O", "2i", 0.1653, 0.9966, 0.2579], ["O", "2i", 0.2103, 0.2685, 0.9083], ["O", "2i", 0.2259, 0.8114, 0.926], ["O", "2i", 0.3963, 0.6191, 0.3075], ["O", "2i", 0.4075, 0.0053, 0.7201]], "relaxed_in": "r²SCAN", "starting_structure": "a calculated one from the Materials Project"}, "ground_state": {"method": "r²SCAN", "program": "our DFT code", "energy_above_hull_meV_per_atom": 1, "magnetic_order": "none"}, "notes_on_the_results": {"notes": ["As the Fermi level rises through the gap, the defect's charge goes from +1 to −1, then −3. (+1/−1) lies 1.09 eV above the valence-band top and 3.14 eV below the conduction-band bottom. It takes more than one electron at once (negative U), and there the charge 0 lies 0.15 eV higher. (−1/−3) lies 2.33 eV above the valence-band top and 1.90 eV below the conduction-band bottom. It takes more than one electron at once (negative U), and there the charge −2 lies 0.53 eV higher.", "Counting from the valence-band top, the study from r²SCAN's energies, in HSE06's gap of 2.9 eV, has (+1/0) at 0.55 eV; (0/−1) at 1.28 eV; (−1/−2) at 1.70 eV; (−2/−3) at 2.09 eV. That puts (+1/0) 2.36 eV, (0/−1) 1.62 eV, (−1/−2) 1.20 eV and (−2/−3) 0.82 eV below HSE06's conduction-band bottom.", "At a charge of −3, with two unpaired electrons and 88% of the atoms' spin on one Ni, it has 6 O at 2.01 to 2.14 Å, where V had 6 O at 1.62 to 2.28 Å, and lies 0.5 Å off the site, and one Ag atom has moved 1.0 Å towards the defect's site. At a charge of −1, with two unpaired electrons and 69% of the atoms' spin on one Ni and one O, it has 6 O at 1.79 to 2.07 Å, where V had 5 O at 1.62 to 2.17 Å, and one Ag atom has moved 0.8 Å towards the defect's site. At a charge of +1, it has 6 O at 1.85 to 1.93 Å, where V had 4 O at 1.62 to 1.94 Å, and lies 0.4 Å off the site, and 2 O atoms have moved 0.6 to 0.8 Å off their sites, and two O have formed a bond of 1.45 Å.", "At a charge of −1, DD-RSH-CAM leaves a force of 3.5 eV/Å, net of any in the perfect cell, on an atom, so that state might gain up to some tenths of an eV by relaxing.", "In r²SCAN another spin lay about as low at a charge of 0 and −1. The hybrid may not have been run with that spin, so such a charge may be more stable than it seems here.", "The remaining notes are on the crystal's structure and ground state.", "The crystal's relaxation moved far from the starting structure."]}, "run_times": {"this_property": ["Our DFT code, r²SCAN DFPT permittivity and Born charges with their ground state (20 atoms, 72 k-points, further k-points of its own for the field's response): 48 s on 16 vCPUs (AMD EPYC).", "Our DFT code, RPA@r²SCAN dielectric matrix at one q-point with its ground state (20 atoms, 4 k-points, 1,090 empty bands, 150 eV screening cutoff): 27 s on 16 vCPUs (AMD EPYC).", "Our DFT code, DD-RSH-CAM single point (20 atoms, 36 k-points): 1.7 min on 16 vCPUs (AMD EPYC).", "Our DFT code, DD-RSH-CAM's screened stand-in single point with band energies (20 atoms, 36 k-points, bands at 8 k-points): 4.8 min on 16 vCPUs (AMD EPYC).", "Our DFT code, r²SCAN single point (20 atoms, 36 k-points): 11 s on 4 vCPUs (AMD EPYC).", "Our DFT code, HSE06 single point with band energies (20 atoms, 36 k-points, bands at 8 k-points): 3.4 min on 16 vCPUs (AMD EPYC).", "Our DFT code, r²SCAN single point with band energies (20 atoms, 72 k-points, bands at 4 k-points): 10 s on 16 vCPUs (AMD EPYC).", "Our DFT code, r²SCAN DFPT Γ-point phonons, permittivity and Born charges with their ground state (20 atoms, 72 k-points, further k-points of its own for the field's response): 2.2 min on 16 vCPUs (AMD EPYC).", "Our DFT code, r²SCAN DFPT Γ-point phonons with their ground state (20 atoms, 240 k-points): 4.2 min on 16 vCPUs (AMD EPYC).", "pydefect, finite-size charge corrections, 33 runs: 2 to 4 s each on 4 vCPUs (AMD EPYC), summing to 86 s.", "Its runs, timed or not, include those on the perfect crystal, and the semilocal search for the defect's structures."]}}